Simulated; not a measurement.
{"formula": "LuNi2B2C", "space_group": "I4/mmm", "property": "relaxed structure and ground state", "method": {"name": "B3LYP", "program": "dft", "in_general": "The crystal is relaxed with density functional theory in a plane-wave PAW code, using B3LYP, a hybrid functional that was fitted to molecules, with a fifth of exact exchange, with spin. DFT starts from a learned potential's guess (PET-MAD or PET-OMat) where that lies near the starting structure, and from the starting structure too where the guess goes far. A few collinear magnetic orders are tried wherever a moment survives, and the relaxation keeps the starting symmetry unless such an order lowers it. All this is at 0 K, for perfectly ordered crystals, without zero-point energy, spin–orbit coupling, a Hubbard U or long-range dispersion forces. Here r²SCAN relaxes each crystal first and searches its magnetic orders. B3LYP then relaxes it again on a coarser k-mesh, and its energy is corrected to the usual mesh by the change that r²SCAN shows between the two. In HSE06, where we tested it, that leaves an error of about 2 meV per atom in an insulator, and up to 20 in a metal. Where both functionals give a crystal no moments and a gap of over 0.15 eV, and r²SCAN shows that the coarser mesh displaces its structure, that is corrected in the same way.", "caveats": ["Elemental Ni's magnetic order and energy are in doubt, since its d orbitals have several states. In our tests in HSE06, a ferromagnet of lower symmetry lay 0.05 eV per atom below the cubic one that was compared."]}, "notes": ["B3LYP began from r²SCAN's result, and ran on a coarser k-mesh. Its energy is corrected to the usual mesh by the change that r²SCAN shows between the two, which in a metal leaves it uncertain by 5 to 20 meV per atom.", "Elemental Ni's magnetic order and energy are in doubt, since its d orbitals have several states. In our tests in HSE06, a ferromagnet of lower symmetry lay 0.05 eV per atom below the cubic one that was compared."], "values": {"volume_Å3_per_atom": 10.7, "density_g_per_cm3": 8.43, "formation_energy_eV_per_atom": -0.484, "band_gap_eV": 0.0, "magnetic_order": "none"}, "structure": {"cell": {"a": 3.511, "c": 10.416}, "sites": [["Lu", "2a", 0, 0, 0], ["Ni", "4d", 0, 0.5, 0.25], ["B", "4e", 0, 0, 0.3577], ["C", "2b", 0, 0, 0.5]], "relaxed_in": "B3LYP", "starting_structure": "a calculated one from the Materials Project", "before_relaxation": {"space_group": "I4/mmm", "cell": {"a": 3.466, "c": 10.546}, "sites": [["Lu", "2a", 0, 0, 0], ["Ni", "4d", 0, 0.5, 0.25], ["B", "4e", 0, 0, 0.359], ["C", "2b", 0, 0, 0.5]]}}, "notes_on_the_results": {"notes": ["Relaxed LuNi₂B₂C: space group I4/mmm, 6 atoms in the primitive cell, 10.70 Å³ per atom, 8.43 g/cm³", "Neighbours: Lu has 4 C at 2.48 Å, 8 B at 2.89 Å, 8 Ni at 3.14 Å and 4 Lu at 3.51 Å. Ni has 4 B at 2.08 Å, 4 Ni at 2.48 Å and 4 Lu at 3.14 Å [NiB₄ tetrahedron, angles 107 to 115°]. B has 1 C at 1.48 Å and 4 Ni at 2.08 Å. C has 2 B at 1.48 Å (180° apart) and 4 Lu at 2.48 Å.", "Formation energy: −0.484 eV per atom, from hcp Lu (space group P6_3/mmc, ferromagnetic in the lowest state that our search found in B3LYP, unlike the real metal), ferromagnetic fcc Ni (space group Fm-3m), α-rhombohedral B (space group R-3m) and graphite (space group P6_3/mmc).", "Magnetism: no moments. No lower state with moments came from a search in r²SCAN, or from a start with high spins in B3LYP.", "r²SCAN had relaxed the crystal to 10.40 Å³ per atom.", "Band gap (B3LYP): none, so it is a metal."]}, "run_times": {"this_calculation": ["r²SCAN single point, 13 runs: from 4 s (6 atoms, 243 k-points) to 58 s (6 atoms, 512 k-points, spin-polarised, light settings) on 4 vCPUs, summing to 5.8 min.", "r²SCAN relaxation (6 atoms, 800 k-points, 5 steps): 32 s on 4 vCPUs (AMD EPYC).", "r²SCAN relaxation (6 atoms, 1,600 k-points, 5 steps): 10 s on 16 vCPUs (AMD EPYC).", "B3LYP single point, 3 runs (6 atoms, 243 k-points): from 33 s to 73 s (spin-polarised) on 16 vCPUs, summing to 2.8 min.", "B3LYP relaxation (6 atoms, 243 k-points, 5 steps): 1.9 min on 16 vCPUs (AMD EPYC).", "Together these used 1.7 vCPU-hours."]}}